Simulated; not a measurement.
{"formula": "Cs2NpO2F4", "space_group": "C2/m", "property": "band gap", "method": {"name": "HSE06, without phonons or spin–orbit coupling", "program": "dft", "known_error": "We have no test on such magnets, and in our tests on four magnetic dioxides of actinides HSE06 missed the measured gap by 0.3 eV on average."}, "notes": ["Spin–orbit coupling, which is left out, splits a partly filled f shell, and may change this gap markedly.", "Coordinates of k are in the reciprocal axes of the conventional cell.", "The remaining notes are on the crystal's structure and ground state.", "A partly filled 5f shell has several states in r²SCAN, and a calculation can end in one that is up to 0.1 eV per atom above the lowest, with another gap and another ranking of the magnetic orders.", "The ground state's moments on neptunium are the spins alone, without the orbital moments that spin–orbit coupling brings. The real moments on neptunium, and their order, may be quite different, or they may vanish.", "r²SCAN puts the filled 5f levels of neptunium too high and the empty ones too low, so the real gap may be much wider than r²SCAN's, as it was by 1.5 to 2 eV in our tests of three dioxides.", "r²SCAN can choose the wrong magnetic order, or give one to a crystal that really has none."], "caution": "The crystal's structure or ground state is in some doubt; see the notes after the results.", "values": {"band_gap_eV": 4.23, "gap_type": "direct", "valence_top_at": "zone-boundary point k = (0.5, 0.5, 0)", "conduction_bottom_at": "zone-boundary point k = (0.5, 0.5, 0)", "least_direct_gap_eV": 4.23, "band_gap_with_spin_orbit_eV": null, "sizes_of_the_largest_moments_within_atomic_spheres_μB": {"Np": 0.81}}, "structure": {"cell": {"a": 11.015, "b": 6.635, "c": 4.999, "beta": 91.55}, "sites": [["Cs", "4i", 0.3366, 0, 0.6981], ["Np", "2a", 0, 0, 0], ["O", "4i", 0.1308, 0, 0.2212], ["F", "8j", 0.0857, 0.242, 0.7773]], "relaxed_in": "r²SCAN", "starting_structure": "a calculated one from the Alexandria database"}, "ground_state": {"method": "r²SCAN", "program": "dft", "energy_above_hull_meV_per_atom": 0, "band_gap_eV": 1.71, "band_gap_with_spin_orbit_eV": 1.34, "magnetic_order": "ferromagnetic", "kind_of_order_is_decided_in_this_method": false}, "notes_on_the_results": {"notes": ["Both edges belong to the majority spin.", "HSE06 with spin–orbit coupling isn't set up here for magnets. The change that the coupling makes in r²SCAN would leave a gap of 3.86 eV, but what it does to this partly filled shell there needn't hold in HSE06.", "The remaining notes are on the crystal's structure and ground state.", "The magnetic order is undecided, since the lowest states are too close to rank with confidence."]}, "run_times": {"this_property": ["HSE06 single point with band energies, 2 runs (9 atoms, 50 k-points, bands at 5 k-points, spin-polarised): 1.8 to 2.3 min each on 16 vCPUs (AMD EPYC).", "PBEsol+U single point, 2 runs (9 atoms, 18 k-points, spin-polarised): 8 to 9 s each on 4 vCPUs (Intel Xeon).", "PBEsol+U search for the lowest filling of the orbitals (9 atoms, 18 k-points, spin-polarised, light settings): 18 s on 4 vCPUs (Intel Xeon).", "Together these used 68 vCPU-minutes."]}}